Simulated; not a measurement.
{"film": "amorphous In–Ga oxide (In:Ga = 1:2)", "defect": "one added H", "method": "Plane-wave PAW DFT in VASP 6.6.1, with the potentials In_d, Ga_d_GW, Zn, O and H, at 450 eV, in a periodic amorphous cell of about 72 metal atoms, made self-consistent at the one k-point (¼, ¼, ¼). Each run begins with a rough one in PBEsol, which in a charged cell gives a BRMIX warning, as it starts from neutral atoms. Every run is a single point at a structure that r²SCAN relaxed in our DFT code, in a cell that a learned potential had quenched. A defect's structure is a minimum from a search about one site. It needn't be the lowest there, nor its charge the stable one. The cell has one defect for about 100 O, and a uniform background cancels any charge. Its O are matched to the perfect film's by the least movement, which also names any vacant site, and a distance from the defect is from the nearest of that site and its H. r²SCAN and LAK are meta-GGAs, and HSE06 is a screened hybrid. A shift is a core electron's binding energy, as XPS sees it, less its element's mean in the perfect cell. An initial-state shift has no hole, and is that of the depth of r²SCAN's 1s level, for the metals too. A shift with the hole comes from the cost in total energy of taking an electron from one atom's O 1s, In 3d, Ga 2p or Zn 2p shell and out of the cell, while the valence electrons relax, without spin, and the atoms and the other core electrons are held. That cost less the 1s level's depth is set against its mean over eight O, or two atoms of that metal, drawn at random from the perfect cell, and the difference is added to the initial-state shift. A defect's cell is aligned with the perfect one on the levels of the half of the atoms that lie furthest from the defect. The atoms described are any hydroxyl's O, the nearest metal to any H on metal and, where electrons are trapped, the nearby metal or pair of metals whose spheres gain most s electrons in r²SCAN. Beside an H, those must also match the metals that hold the electrons in our DFT code. If that leaves no O or no metal, the most changed one is added, which is that within 4 Å whose 1s level the defect moves most, up or down. In, Ga and Zn count as bonded to O within 2.65, 2.35 and 2.5 Å, and to H within 2.45, 2.2 and 2.25, and H to O within 1.3.", "film's_making": "The film is modelled by 8 cubic, periodic and stoichiometric cells of 180 atoms, with no surface and no hydrogen of their own. A learned potential cooled each from a melt, at 10 K/ps from 1,900 to 700 K, at no pressure. r²SCAN relaxed the cells to zero pressure, though a cube keeps a shear stress of about 1 GPa, and aged them: it put a vacancy (neutral, and +2) or a proton at each O, or a hydride beside each metal atom, relaxed, undid that and relaxed again, and kept any form that was over 0.04 eV lower with no O–O or metal–metal bond. A wider search can still find lower ones. A sputtered or ALD film isn't made so, and its structure may differ.", "known_errors": "An initial-state shift can have the wrong sign beside a defect: in our first 450 or so defects, r²SCAN's hole added 0.4 to 1.0 eV at a hydroxyl, and took 0.3 to 1.0 eV from a metal with trapped electrons, 0.2 ± 0.1 from a hydride's metal and 0.1 ± 0.2 from an O beside a vacancy. Beside a charged defect that was alone, with no free carriers, the shifts would be roughly 0.2 eV higher for each positive charge and lower for each negative one, which can be 100% of them, and that isn't added. The few drawn atoms leave the zero of the shifts with a hole unsure by about 0.04 eV, or 8% of a shift of 0.5 eV. In five defects' cells, a cutoff of 600 eV or four k-points moved r²SCAN's shifts by at most 0.01 eV, or 2% of their mean size. Between gases, such shifts were within about 5% of those of PySCF with all electrons, though each metal had only two or three gases. No larger cell was tried, and no second code has repeated a film.", "lab_check": "Against hydroxyls' measured O 1s shifts in eight crystalline hydroxides and oxyhydroxides, r²SCAN's were 14% (0.16 eV) off on average, mostly too small, which passes our bar of 25%. LAK's and HSE06's were 12% off. In amorphous InGaZnO₄, ZnGa₂O₄ and ZnAl₂O₄, seven separations of O 1s from a metal's line, less the same in that metal's own oxide, were 92% (0.23 eV) off in r²SCAN, which misses that bar, though the sources themselves scatter by 0.1 to 0.3 eV. The shifts of metal–metal bonds in GaSe and InSe had the right sign and were 33% too small, but are too few for a test. No shift at a vacancy or a hydride was checked.", "series": "XPS shifts: added H atoms in amorphous In–Ga oxide (In:Ga = 1:2)", "cell": {"name": "cell 1, site 135", "atoms_with_no_defect": "In24 Ga48 O108", "side_Å": 13.02, "film's_density_g/cm³": 5.82}, "charge": "+1", "hydrogen_is": "a hydroxyl", "atoms_within_4_Å_of_the_defect_or_described_below,_by_their_numbers_in_this_cell,_xyz_in_Å": "H 180: 0.00 0.00 0.00; O 79: 0.78 -0.39 0.45; O 163: -1.29 0.84 -0.42; Ga 53: 1.86 -1.56 -0.55; Ga 70: -2.06 -0.38 -1.61; In 16: 0.72 0.17 2.55; Ga 62: -2.13 1.00 1.26; In 1: -0.51 2.66 -1.13; O 162: 0.49 -2.47 -1.56; O 74: -2.47 -0.85 1.64; O 82: -2.19 -2.03 -0.83; O 174: -1.11 1.28 2.79; O 112: 1.31 2.15 2.15; O 148: -0.14 -1.77 2.85; O 154: 1.47 3.08 -0.58; O 117: 3.46 -0.51 -0.05; O 156: -1.34 -0.15 -3.25; O 168: -1.23 3.22 0.96; Ga 56: -0.95 -3.39 -0.89; O 157: 2.18 -2.82 0.86; Ga 28: 0.66 -3.13 1.91; O 102: 0.19 2.27 -3.14; O 135: 2.58 -0.77 2.85; Ga 25: 2.64 2.73 1.00", "about_this_form": ["The film doesn't go back once this defect is undone, so its changes include a lasting rearrangement."], "atoms": [{"line": "O 1s of atom 79", "is": "a hydroxyl's O", "neighbours_(and_how_many_O_each_metal_has)": "Ga at 1.87 Å (5 O), In at 2.18 Å (6 O); H at 0.984 Å", "from_the_defect_Å": 0.98, "in_the_perfect_film": "Ga at 1.85 Å (5 O), Ga at 1.93 Å (5 O), In at 2.18 Å (5 O)", "moved_from_there_Å": 0.56, "initial-state_shift_in_r²SCAN_eV": 0.38, "of_which_the_change_from_the_perfect_film_eV": 0.22, "shift_with_the_hole_eV": {"r²SCAN": 1.12, "LAK": 1.26, "HSE06": 1.12}}, {"line": "Ga 2p of atom 62", "is": "the most changed metal within 4 Å", "neighbours": "O at 1.81, 1.85, 1.89 and 1.92 Å; nearest metal Ga at 3.08 Å", "from_the_defect_Å": 2.67, "in_the_perfect_film": "O at 1.83, 1.87, 1.87, 1.95 and 2.19 Å; nearest metal Ga at 2.99 Å", "moved_from_there_Å": 0.18, "initial-state_shift_in_r²SCAN_eV": 0.37, "of_which_the_change_from_the_perfect_film_eV": 0.48, "shift_with_the_hole_eV": {"r²SCAN": 0.38, "LAK": 0.39, "HSE06": 0.38}}], "other_atoms_within_4_Å": {"columns": "the atom (and its neighbours), its distance from the defect in Å, its initial-state shift in r²SCAN, and the change in that from the perfect film, in eV", "rows": ["O 163 (InGa2) 1.59 0.94 0.82", "Ga 53 (5 O) 2.49 0.07 0.19", "Ga 70 (4 O, was 5 O) 2.64 0.26 0.26", "In 16 (6 O, was 5 O) 2.66 0.30 -0.03", "In 1 (5 O) 2.94 0.41 0.14", "O 162 (Ga3, was Ga4) 2.96 0.18 0.17", "O 74 (Ga3) 3.08 0.44 0.46", "O 82 (Ga3) 3.10 0.39 0.64", "O 174 (InGa2) 3.26 0.22 0.31", "O 112 (InGa2) 3.31 0.02 0.00", "O 148 (InGa2) 3.36 0.51 0.04", "O 154 (InGa2) 3.47 0.38 -0.01", "O 117 (InGa3) 3.50 -0.02 0.06", "O 156 (Ga3) 3.52 0.45 0.18", "O 168 (InGa2, was InGa3) 3.58 -0.20 0.04", "Ga 56 (4 O, was 5 O) 3.63 0.26 0.24", "O 157 (InGa3) 3.66 0.34 0.00", "Ga 28 (4 O) 3.73 0.62 0.18", "O 102 (InGa2) 3.88 0.32 0.12", "O 135 (InGa3) 3.93 0.61 0.03", "Ga 25 (5 O) 3.93 0.21 0.16"]}, "initial-state_shifts_in_r²SCAN_of_the_cell's_107_O_other_than_a_hydroxyl's": {"mean_change_from_the_perfect_film_of_the_14_within_4_Å_eV": 0.2, "greatest_eV": {"here": 1.08, "at_the_same_sites_in_the_perfect_film": 0.63}, "number_over_+0.8_eV": {"here": 3, "at_the_same_sites_in_the_perfect_film": 0}}, "rough_addition_to_the_shifts_beside_the_defect_if_it_were_alone,_with_no_background_or_free_carriers,_as_a_point_charge_in_the_film's_calculated_static_permittivity_eV": 0.2, "mean_seconds_for_one_hole_on_16_vCPUs,_with_the_last_two_starting_from_r²SCAN's_orbitals": {"the start in PBEsol": 360, "r²SCAN": 526, "LAK": 793, "HSE06": 3628}, "run_times": ["r²SCAN ground state, with core levels and field gradients, in VASP, 2 runs (180 to 181 atoms): 533 to 952 s each on 16 vCPUs (AMD EPYC).", "single points with a core hole in r²SCAN, then LAK, then HSE06, in VASP, 2 runs (181 atoms): 5,095 to 5,525 s each on 16 vCPUs (AMD EPYC).", "LAK ground state, with core levels and field gradients, in VASP (181 atoms): 890 s on 16 vCPUs (Intel Xeon).", "HSE06 ground state, with core levels and field gradients, in VASP (181 atoms): 3,359 s on 16 vCPUs (AMD EPYC)."]}